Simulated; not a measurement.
{"formula": "Mg4MnS5", "space_group": "C2/m", "property": "infrared spectrum", "method": {"name": "r²SCAN, from the harmonic vibrations at Γ and the Born charges, with those charges from Berry phases, and with the electronic permittivity in HSE06", "program": "dft", "known_error": "In our tests of r²SCAN on 200 measured infrared and Raman lines of 41 crystals, half of the frequencies were within 1.6% and nine in ten within 7%, soft ones worst, but no intensity was compared with a measurement; none of those tests was on a magnet."}, "notes": ["By symmetry, the optical modes are 8Ag + 4Bg, seen in Raman spectra alone; and 5Au + 10Bu, seen in infrared spectra alone.", "Only a few kinds of bond are examined in naming a mode's motion, so it may also stretch others.", "The magnetic order has less symmetry than the atoms, and the modes are averaged over its domains, so any splitting that it causes is left out.", "The lines are at their harmonic, transverse frequencies. Stability away from Γ wasn't calculated. Intensities are areas, averaged over directions and for a mole of the formula as it's written. A relative one has the largest as 100, and is null where symmetry forbids the line. Brackets give the direction of the field that is absorbed. Only the main shares of the kinetic energy are given.", "The remaining notes are on the crystal's structure and ground state.", "A non-collinear magnetic order, of which none was calculated, may be lower.", "r²SCAN can choose the wrong magnetic order, or give one to a crystal that really has none."], "caution": "Some of these results are doubtful; see the notes after them.", "values": {"infrared_active_lines": 15, "strongest_line_cm-1": 232, "its_intensity_km_per_mol": 1031, "total_intensity_km_per_mol": 5569, "highest_polar_longitudinal_frequency_cm-1": 394, "lines": [{"frequency_cm-1": 111, "symmetry": "Au (∥ b)", "relative_intensity": 3, "raman_active": false, "kinetic_energy": "Mn 67%, S 18%"}, {"frequency_cm-1": 133, "symmetry": "Bu (⊥ b)", "relative_intensity": 7, "raman_active": false, "kinetic_energy": "Mn 64%, Mg 21%", "motion": "stretches Mn–S"}, {"frequency_cm-1": 139, "symmetry": "Bg", "relative_intensity": null, "raman_active": true, "kinetic_energy": "Mg 52%, S 48%"}, {"frequency_cm-1": 142, "symmetry": "Bu (⊥ b)", "relative_intensity": 8, "raman_active": false, "kinetic_energy": "Mn 65%, Mg 20%, S 15%"}, {"frequency_cm-1": 163, "symmetry": "Au (∥ b)", "relative_intensity": 7, "raman_active": false, "kinetic_energy": "Mg 48%, S 41%"}, {"frequency_cm-1": 166, "symmetry": "Ag", "relative_intensity": null, "raman_active": true, "kinetic_energy": "Mg 65%, S 35%"}, {"frequency_cm-1": 178, "symmetry": "Bg", "relative_intensity": null, "raman_active": true, "kinetic_energy": "S 66%, Mg 34%"}, {"frequency_cm-1": 183, "symmetry": "Ag", "relative_intensity": null, "raman_active": true, "kinetic_energy": "Mg 74%, S 26%"}, {"frequency_cm-1": 193, "symmetry": "Au (∥ b)", "relative_intensity": 13, "raman_active": false, "kinetic_energy": "S 96%"}, {"frequency_cm-1": 204, "symmetry": "Bu (⊥ b)", "relative_intensity": 49, "raman_active": false, "kinetic_energy": "S 81%", "motion": "stretches Mn–S and Mg–S"}, {"frequency_cm-1": 207, "symmetry": "Bg", "relative_intensity": null, "raman_active": true, "kinetic_energy": "Mg 67%, S 33%", "motion": "stretches Mg–S"}, {"frequency_cm-1": 214, "symmetry": "Bu (⊥ b)", "relative_intensity": 75, "raman_active": false, "kinetic_energy": "S 61%, Mg 31%"}, {"frequency_cm-1": 225, "symmetry": "Au (∥ b)", "relative_intensity": 65, "raman_active": false, "kinetic_energy": "Mg 55%, S 44%", "motion": "stretches Mg–S"}, {"frequency_cm-1": 227, "symmetry": "Ag", "relative_intensity": null, "raman_active": true, "kinetic_energy": "S 78%, Mg 22%"}, {"frequency_cm-1": 232, "symmetry": "Bu (⊥ b)", "relative_intensity": 100, "raman_active": false, "kinetic_energy": "S 52%, Mg 47%", "motion": "stretches Mg–S"}, {"frequency_cm-1": 240, "symmetry": "Au (∥ b)", "relative_intensity": 90, "raman_active": false, "kinetic_energy": "Mg 51%, S 49%", "motion": "stretches Mg–S"}, {"frequency_cm-1": 241, "symmetry": "Bu (⊥ b)", "relative_intensity": 74, "raman_active": false, "kinetic_energy": "S 66%, Mg 34%", "motion": "stretches Mg–S"}, {"frequency_cm-1": 242, "symmetry": "Bg", "relative_intensity": null, "raman_active": true, "kinetic_energy": "S 53%, Mg 47%", "motion": "stretches Mg–S"}, {"frequency_cm-1": 245, "symmetry": "Ag", "relative_intensity": null, "raman_active": true, "kinetic_energy": "S 80%, Mg 20%", "motion": "stretches Mg–S"}, {"frequency_cm-1": 247, "symmetry": "Bu (⊥ b)", "relative_intensity": 19, "raman_active": false, "kinetic_energy": "Mg 58%, S 41%", "motion": "stretches Mg–S"}, {"frequency_cm-1": 253, "symmetry": "Ag", "relative_intensity": null, "raman_active": true, "kinetic_energy": "Mg 62%, S 38%"}, {"frequency_cm-1": 272, "symmetry": "Bu (⊥ b)", "relative_intensity": 25, "raman_active": false, "kinetic_energy": "Mg 76%"}, {"frequency_cm-1": 296, "symmetry": "Ag", "relative_intensity": null, "raman_active": true, "kinetic_energy": "S 78%, Mg 22%"}, {"frequency_cm-1": 296, "symmetry": "Bu (⊥ b)", "relative_intensity": 2, "raman_active": false, "kinetic_energy": "S 93%"}, {"frequency_cm-1": 306, "symmetry": "Ag", "relative_intensity": null, "raman_active": true, "kinetic_energy": "Mg 86%"}, {"frequency_cm-1": 311, "symmetry": "Bu (⊥ b)", "relative_intensity": 3, "raman_active": false, "kinetic_energy": "S 61%, Mg 36%", "motion": "stretches Mg–S"}, {"frequency_cm-1": 325, "symmetry": "Ag", "relative_intensity": null, "raman_active": true, "kinetic_energy": "S 51%, Mg 49%", "motion": "stretches Mg–S"}]}, "structure": {"cell": {"a": 12.201, "b": 3.679, "c": 9.012, "beta": 119.5}, "sites": [["Mg", "4i", 0.2004, 0, 0.7999], ["Mg", "4i", 0.4005, 0, 0.6008], ["Mn", "2a", 0, 0, 0], ["S", "2c", 0, 0, 0.5], ["S", "4i", 0.1999, 0, 0.3], ["S", "4i", 0.4, 0, 0.0999]], "relaxed_in": "r²SCAN", "starting_structure": "a calculated one from the Alexandria database"}, "ground_state": {"method": "r²SCAN", "program": "dft", "energy_above_hull_meV_per_atom": 15, "magnetic_order": "antiferromagnetic"}, "notes_on_the_results": {"notes": ["Those differ slightly, which adds to the error of any difference between the runs, and can by itself fail a check.", "The field's k-mesh was a little too coarse. So HSE06's response is corrected by half of the change that PBEsol+U shows from that mesh to a converged one, since HSE06's electronic permittivity changed by about that share in our tests. Uncorrected, the mean electronic permittivity is 5.23. In our tests HSE06's electronic permittivity was 5% below the measured one in MnO, and 7 to 25% below PBEsol+U's in four oxides.", "The second strongest line, at 240 cm⁻¹, is 90% as strong as the strongest, so a small error could make them change places.", "The Born charges, as means over directions and each element's atoms, are 2.35 for Mg, 2.49 for Mn and −2.38 for S.", "The remaining notes are on the crystal's structure and ground state.", "Without a U, the gap in r²SCAN of a compound with moments on an open d shell can be several times too narrow."]}, "run_times": {"this_property": ["r²SCAN finite-difference Γ-point phonons with their ground state (40 atoms, 24 k-points, spin-polarised): 23 min on 16 vCPUs (AMD EPYC).", "r²SCAN single point with Berry-phase polarisation, 61 runs (40 atoms, 45 k-points, spin-polarised): 25 to 94 s each on 16 vCPUs (AMD EPYC), summing to 73 min.", "HSE06 single point (40 atoms, 8 k-points, spin-polarised): 91 s on 16 vCPUs (AMD EPYC).", "HSE06 DFPT permittivity and Born charges with their ground state (40 atoms, 8 k-points, spin-polarised): 65 min on 32 vCPUs (AMD EPYC).", "PBEsol+U single point, 2 runs (40 atoms, spin-polarised): 13 s (18 k-points) and 28 s (60 k-points) on 16 vCPUs (AMD EPYC).", "PBEsol+U single point with band energies, 2 runs (40 atoms, 60 k-points, spin-polarised): 58 s (bands at 60 k-points) and 72 s (bands at 85 k-points) on 16 vCPUs (AMD EPYC).", "PBEsol+U DFPT permittivity and Born charges with their ground state (40 atoms, 8 k-points, spin-polarised): 4.5 min on 16 vCPUs (AMD EPYC).", "PBEsol+U DFPT permittivity and Born charges with their ground state (40 atoms, 24 k-points, further k-points of its own for the field's response, spin-polarised): 2.1 min on 16 vCPUs (AMD EPYC).", "Together these used 63 vCPU-hours."]}}